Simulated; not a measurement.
{"material": "A free film of polar orthorhombic (Pca2₁) Hf0.5Zr0.5O2 with (111) faces, 3 layers of cations thick, at its crystal's own lattice, with 4 × (O replaced by 2 F) on each face of the cell", "series": ["A free film of polar orthorhombic (Pca2₁) Hf0.5Zr0.5O2 with (111) faces, 3 layers of cations thick, at its crystal's own lattice, with both faces ended alike. What changes is the ending.", "A free film of polar orthorhombic (Pca2₁) Hf0.5Zr0.5O2 with (111) faces, at its crystal's own lattice, with 4 × (O replaced by 2 F) on each face of the cell. What changes is the thickness.", "A free film of a compound in the phase polar orthorhombic (Pca2₁) with (111) faces, 3 layers of cations thick, at its crystal's own lattice, with 4 × (O replaced by 2 F) on each face of the cell. What changes is the compound.", "A free film of Hf0.5Zr0.5O2 with faces that come from the fluorite cube's {111}, 3 layers of cations thick, at its crystal's own lattice, with 4 × (O replaced by 2 F) on each face of the cell. What changes is the phase and its face."], "method": "Plane-wave PAW DFT in VASP 6.6.1, with static nuclei and a 600 eV cutoff, on a neutral periodic film of Hf6Zr6O16F16 with 14 Å of vacuum and a dipole correction. It was cut from the crystal's r²SCAN+rVV10 structure (indexed on a cell of 5.248, 5.039 and 5.061 Å at 90.0°, 90.2° and 90.0°), with a face of 7.142 × 7.275 Å at 60.9°. Hf and Zr fill alternate planes, which cross the film. Energies are on a 1×2 k-mesh that is shifted off Γ. Levels are on a 2×2 one with Γ, which can miss a band's edge, and so are HSE06's energies, as differences from r²SCAN+rVV10's. One-shot HSE06 is HSE06's energy and levels on r²SCAN+rVV10's orbitals, without self-consistency. There is no vibrational energy, substrate or electrode. The learned potential PET-MAD, with an electrostatic term of ours, relaxed 2171 arrangements of a face on 1 cut of the crystal, with the inside held, and then 87 whole films. It also relaxed 21 starts made from the forms that like films take at another thickness or strain, in a smaller cell or in a like compound, or from its own with Hf and Zr exchanged. This film comes from such a start. With steps from PET-MAD, r²SCAN+rVV10 relaxed 8 structures, and this is the lowest that keeps the phase. The others ended -0.23, +0.67, +0.74, +0.91, +1.07, +1.29 and +1.56 eV from it. No larger cell was searched, and no other phase unless this film or a like one fell into it. Every atom was free, with no symmetry. The other functionals' values are single points on that structure and on its crystal's. By our own marks, a film keeps its phase if at most a twentieth of its middle layers' bonds break, as few are new, and as vectors they lie within 0.35 Å of the crystal's on average. A bond that moves by over 1.2 Å counts as broken.", "known_errors": ["We have no measured energy for this sort of ending.", "The crystals' ionisation energies in HSE06, one-shot or self-consistent, against 9 from photoemission on oxides and GaN: 7% off on average (our mark is 10%), and 3 are too large in size; the changes between them are 71% off (mark 50%), and 24 of 27 go the right way. This missed our marks.", "A search with twice the effort, from another seed, found a lower form, by over 0.02 J/m², in 3 of 34 films with an ending or moved ions that keep their phase. The largest gain was 0.09 J/m², or 8% of their mean surface energy.", "The records give the forms so found, but a film with no such start may have missed as much.", "In PBEsol, Quantum ESPRESSO's energies for each area differ from VASP's by 1.1% on average, in 82 of our bare films.", "On average over the 306 of our bare Hf0.5Zr0.5O2 films that had both, one-shot HSE06 differs from self-consistent HSE06 by 0.2% in the energy for each area, +0.05 eV (+0.6%) in the ionisation energy and +0.13 eV (+2.4%) in the gap."], "doubts": ["Some of these results are doubtful; see the notes after them."], "thickness_at_the_crystal's_density_nm": 0.88, "r²SCAN+rVV10_phase": "Of the 42 bonds that its middle has as cut, it has broken 0, and it has made 0 new. As vectors they lie 0.27 Å from the crystal's. The coordination there is 6.5. So it keeps its phase. It is only metastable, as another film that was found lies 0.23 eV a cell (19 meV per cation) lower in r²SCAN+rVV10, at the same lattice. Of the 53 bonds that that one's middle has as cut, it has broken 5, and it has made 0 new. As vectors they lie 0.38 Å from the crystal's. The coordination there is 6.6. So it narrowly fails our marks, and is counted as having left its phase, though it may only be a distorted form of that. Of the compound's crystals that we calculated, each turned and strained to fit, the nearest to its middle is polar orthorhombic (Pca2₁), with the atoms a root-mean-square 0.18 Å off, and the next is monoclinic (P2₁/c), at 0.38 Å. That is no close fit.", "energies": {"about": "The film's energy over that of its crystal and the gases, for the area of its two faces, so it's their mean. The cell takes up 16 HF and gives off 8 H2O, as free molecules at 0 K.", "excess_energy_J_per_m2": {"r²SCAN+rVV10": -1.046, "r²SCAN": -1.234, "PBEsol": -1.009, "LDA": -1.102, "one-shot HSE06": -1.133, "HSE06": -1.14}, "the_compound's_usual_phase": "monoclinic (P2₁/c)", "the_film's_energy_over_that_phase's_crystal_and_the_gases_meV_per_cation": {"r²SCAN+rVV10": -455.3, "r²SCAN": -527.9, "PBEsol": -421.2, "LDA": -477.1, "one-shot HSE06": -468.7, "HSE06": -471.9}, "its_own_crystal's_part_of_that_meV_per_cation": {"r²SCAN+rVV10": 38.7, "r²SCAN": 54.6, "PBEsol": 55.2, "LDA": 43.3, "one-shot HSE06": 66.1, "HSE06": 66.5}, "coverage": "8.81 × (O replaced by 2 F) per nm²", "energy_of_the_change_from_the_bare_film_eV": {"for": "each (O replaced by 2 F)", "r²SCAN+rVV10": -1.869, "r²SCAN": -1.832, "PBEsol": -1.624, "LDA": -1.855, "one-shot HSE06": -1.678, "HSE06": -1.681, "methods_agree_on_the_sign": "yes"}}, "r²SCAN+rVV10_stress": {"about": "The film's stress beyond its crystal's, as the mean of its two faces. It's positive where a face would shrink, and x is along the cell's first axis.", "excess_stress_N_per_m": {"xx": -1.85, "yy": -1.15, "xy": 0.47}}, "r²SCAN+rVV10_polarisation": {"the_crystal's_bound_charge_by_formal_charges": "0.87 e on each face of the cell (31 μC/cm²), positive on the bottom", "cations'_mean_shift_against_the_anions_along_x_y_and_the_normal_A": {"in_the_crystal": [0.204, -0.127, -0.16], "in_the_film's_middle": [0.13, -0.093, 0.0]}, "about_that_shift": "The film's is the crystal's, plus the mean change in each middle cation's offset from the centre of the 8 anions that are its nearest in the unstrained crystal. ", "that_shift_in_the_middle_along_the_crystal's_as_percent_of_it": 46}, "levels_eV": {"the_top's_vacuum_over_the_bottom's": {"r²SCAN+rVV10": 0.2, "r²SCAN": 0.21, "PBEsol": 0.18, "LDA": 0.18, "HSE06": 0.22}, "about_the_edges": "Against the vacuum beside each face. The film's own edges are its last filled and first empty levels, wherever in the film they lie. The crystal's edges are those of the bulk, placed by the mean potential at the middle layers' cations, so they leave out surface states and confinement.", "the_film's_own_edges": {"r²SCAN+rVV10": {"top": {"ionisation_energy": 9.28, "electron_affinity": 4.16}, "bottom": {"ionisation_energy": 9.07, "electron_affinity": 3.95}, "gap": 5.12}, "one-shot HSE06": {"top": {"ionisation_energy": 10.02, "electron_affinity": 3.65}, "bottom": {"ionisation_energy": 9.81, "electron_affinity": 3.44}, "gap": 6.37}, "HSE06": {"top": {"ionisation_energy": 10.14, "electron_affinity": 3.86}, "bottom": {"ionisation_energy": 9.92, "electron_affinity": 3.64}, "gap": 6.28}}, "the_crystal's_edges": {"r²SCAN+rVV10": {"top": {"ionisation_energy": 9.1, "electron_affinity": 4.55}, "bottom": {"ionisation_energy": 8.9, "electron_affinity": 4.35}, "gap": 4.55}, "one-shot HSE06": {"top": {"ionisation_energy": 9.85, "electron_affinity": 4.07}, "bottom": {"ionisation_energy": 9.65, "electron_affinity": 3.87}, "gap": 5.78}, "HSE06": {"top": {"ionisation_energy": 9.97, "electron_affinity": 4.28}, "bottom": {"ionisation_energy": 9.75, "electron_affinity": 4.06}, "gap": 5.69}}, "change_in_the_crystal's_ionisation_energy_from_the_bare_film_as_the_faces'_mean": {"r²SCAN+rVV10": 1.63, "one-shot HSE06": 1.63, "HSE06": 1.77, "methods_agree_on_the_sign": "yes"}}, "r²SCAN+rVV10_structure": {"about": "Coordinations are Hoppe's effective ones, with their weighted bond lengths. An anion's charge is Bader's, with its hydrogens'. A face's anions are those down to 1.2 Å under its outer layer of cations.", "space_group_within_0.05_A": "P1", "its_cut_leaves_two_like_faces": false, "the_crystal": {"coordination": 6.8, "bond_A": 2.139, "bader_charge_e": 2.67, "anions": ["4 O on 3 cations at 2.11 Å, -1.33 e", "4 O on 4 cations at 2.18 Å, -1.35 e"]}, "layers_of_cations_from_the_top": {"coordination": [6.0, 6.5, 6.1], "bond_A": [2.071, 2.109, 2.078], "bader_charge_e": [2.74, 2.71, 2.73]}, "each_face's_anions_and_any_foreign_ones_inside": {"top": ["2 F on 1 cation at 1.89 Å, -0.66 e", "6 F on 2 cations at 2.14 Å, -0.75 e", "2 O on 3 cations at 2.09 Å, -1.30 e", "1 O on 4 cations at 2.25 Å, -1.36 e"], "bottom": ["2 F on 1 cation at 1.89 Å, -0.67 e", "5 F on 2 cations at 2.12 Å, -0.75 e", "1 F on 3 cations at 2.26 Å, -0.77 e", "2 O on 3 cations at 2.08 Å, -1.29 e", "1 O on 4 cations at 2.20 Å, -1.34 e"]}, "cell_A": [[7.142, 0.0, 0.0], [3.541, 6.355, 0.0], [0.0, 0.0, 26.2]], "fractional_positions": {"F": "0.2436 0.1795 0.7322; 0.3491 0.5754 0.7110; 0.9960 0.0173 0.7082; 0.9897 0.5427 0.6794; 0.8137 0.3162 0.6414; 0.3606 0.2705 0.6395; 0.7986 0.9114 0.6350; 0.6350 0.6598 0.5942; 0.1096 0.2304 0.4082; 0.9064 0.0308 0.3753; 0.3951 0.7052 0.3635; 0.9668 0.5888 0.3616; 0.7554 0.3945 0.3314; 0.7712 0.9160 0.2960; 0.4081 0.3637 0.2831; 0.5567 0.7210 0.2678", "Zr": "0.1150 0.7455 0.6684; 0.1160 0.2124 0.6671; 0.7998 0.8912 0.5563; 0.8018 0.3775 0.5539; 0.4650 0.5772 0.4434; 0.4686 0.0608 0.4392", "O": "0.2515 0.9157 0.6354; 0.1545 0.6580 0.5911; 0.0996 0.2692 0.5804; 0.6390 0.2246 0.5676; 0.4787 0.0056 0.5468; 0.0062 0.0056 0.5324; 0.4476 0.5729 0.5225; 0.8861 0.6129 0.5187; 0.2725 0.3259 0.4831; 0.7433 0.9869 0.4724; 0.8105 0.3446 0.4720; 0.3060 0.9145 0.4680; 0.1306 0.7026 0.4408; 0.6645 0.6997 0.4219; 0.5059 0.3206 0.4029; 0.4931 0.0207 0.3612", "Hf": "0.3111 0.8583 0.5597; 0.3230 0.3552 0.5591; 0.9915 0.0308 0.4497; 0.9815 0.5294 0.4448; 0.6579 0.7221 0.3344; 0.6160 0.2023 0.3324"}}, "notes_on_the_results": {"doubts": ["By formal charges, the crystal's polarisation and any moved ions leave over 11 μC/cm² on each face. So its energy and stress include those of the field and the changed polarisation throughout it, and aren't its faces' own.", "It may be partway to the tetragonal (P4₂/nmc) phase, whose crystal, turned and evenly strained, fits its middle better than its own does: the atoms are a root-mean-square 0.26 Å off, against 0.28.", "It was cut through a plane of cations, which left at least one face grooved or stepped, with its outer plane only partly filled. Its layers here are equal groups of cations in order of their heights as cut, and one may span two planes. It's so thin that our marks say little about its phase.", "It lies on another cut of the crystal than the one that breaks the fewest bonds, on which it ended higher or left its phase. Like films may lie on either cut, and a difference between them can be mainly due to that.", "The bare film that its change counts from lies on another cut of the crystal, so that change includes rearranging the film from one cut to the other.", "No barrier towards the lower film was calculated, so this one may only rest on a shoulder on the way there."]}, "run_times": ["a crystal's r²SCAN+rVV10 relaxation in VASP, with steps from PET-MAD, 5 runs (12 to 24 atoms): 246 to 776 s each on 16 vCPUs (AMD EPYC, Intel Xeon).", "a search of the faces with the learned potential PET-MAD, 5 runs (36 to 44 atoms): 219 to 832 s each on 16 vCPUs (AMD EPYC, Intel Xeon).", "a film's r²SCAN+rVV10 relaxation in VASP, with steps from PET-MAD, 11 runs (36 to 44 atoms): 427 to 869 s each on 16 vCPUs (AMD EPYC, Intel Xeon).", "relaxations with the learned potential PET-MAD, 6 runs (36 to 44 atoms): 22 to 77 s each on 8 vCPUs (AMD EPYC, Intel Xeon).", "a film's single points in VASP, in r²SCAN+rVV10, r²SCAN, PBEsol and the LDA, with Bader's charges by critic2, 2 runs (36 to 44 atoms): 373 to 990 s each on 16 vCPUs (AMD EPYC, Intel Xeon).", "a film's one-shot HSE06 single point in VASP, after one in r²SCAN+rVV10, 2 runs (36 to 44 atoms): 565 to 850 s each on 16 vCPUs (AMD EPYC, Intel Xeon).", "a film's HSE06 single point in VASP, after one in r²SCAN+rVV10, 2 runs (36 to 44 atoms): 2,191 to 5,628 s each on 32 vCPUs (AMD EPYC).", "a crystal's single points in VASP, in r²SCAN+rVV10, r²SCAN, PBEsol and the LDA, with Bader's charges by critic2 (12 atoms): 248 s on 8 vCPUs (AMD EPYC).", "a crystal's one-shot HSE06 single point in VASP, after one in r²SCAN+rVV10, 3 runs (12 atoms): 174 to 248 s each on 8 vCPUs (AMD EPYC).", "a crystal's HSE06 single point in VASP, after one in r²SCAN+rVV10, 3 runs (12 atoms): 929 to 1,592 s each on 32 vCPUs (AMD EPYC).", "a crystal's single points in VASP, in r²SCAN+rVV10, r²SCAN, PBEsol and the LDA, with Bader's charges by critic2, 2 runs (12 atoms): 169 to 322 s each on 16 vCPUs (AMD EPYC).", "a molecule's r²SCAN+rVV10 relaxation in VASP, and its single points in the other functionals, 2 runs (2 to 3 atoms): 457 to 496 s each on 16 vCPUs (AMD EPYC)."]}